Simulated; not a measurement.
{"formula": "Ga", "space_group": "P-1", "property": "Bader charges", "method": {"name": "r²SCAN, with Bader's analysis of the density", "program": "our DFT code", "known_error": "In our tests on over 100 crystals, our DFT code's and VASP's mean charges of an element differed by 0.01 e in the median, and by about 0.3 e at most, in perchlorates, where our DFT code's match a calculation with all the electrons."}, "notes": ["A Bader charge is not an oxidation state: in a salt it's usually smaller, and in an alloy it also counts how the atoms share the space.", "Our own script averages the atoms' charges, and gives any maximum of the density on a bond between two like atoms of a non-metal or metalloid to those atoms.", "Electrons between the atoms, as in an electride, count as an atom's unless the density has a maximum there."], "caution": "The crystal's structure or ground state is in some doubt; see the notes after the results.", "values": {"mean_charges_e": {"Ga": 0.0}, "mean_basin_volumes_Å3": {"Ga": 18.2}}, "structure": {"cell": {"a": 2.766, "b": 4.177, "c": 5.495, "alpha": 104.5, "beta": 102.66, "gamma": 109.94}, "sites": [["Ga", "1a", 0, 0, 0], ["Ga", "2i", 0.4733, 0.3037, 0.6616]], "relaxed_in": "r²SCAN", "starting_structure": "a calculated one from the Alexandria database"}, "ground_state": {"method": "r²SCAN", "program": "our DFT code", "energy_above_hull_meV_per_atom": 88, "magnetic_order": "none"}, "notes_on_the_results": {"notes": ["The remaining notes are on the crystal's structure and ground state.", "The crystal's relaxation moved far from the starting structure.", "Another structure of this formula, a measured one (COD 9008085) in space group Cmce, lies 87 meV per atom below the crystal."]}, "run_times": {"this_property": ["Our DFT code, r²SCAN single point with Bader charges (3 atoms, 4,368 k-points): 18 s on 16 vCPUs (Intel Xeon)."]}}